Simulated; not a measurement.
{"film": "amorphous Ga–Zn oxide (Ga:Zn = 1:2)", "defect": "one H in an oxygen vacancy", "method": "Plane-wave PAW DFT in VASP 6.6.1, with the potentials In_d, Ga_d_GW, Zn, O and H, at 450 eV, in a periodic amorphous cell of about 72 metal atoms, made self-consistent at the one k-point (¼, ¼, ¼). Each run begins with a rough one in PBEsol, which in a charged cell gives a BRMIX warning, as it starts from neutral atoms. Every run is a single point at a structure that r²SCAN relaxed in our DFT code, in a cell that a learned potential had quenched. A defect's structure is a minimum from a search about one site. It needn't be the lowest there, nor its charge the stable one. The cell has one defect for about 100 O, and a uniform background cancels any charge. Its O are matched to the perfect film's by the least movement, which also names any vacant site, and a distance from the defect is from the nearest of that site and its H. r²SCAN and LAK are meta-GGAs, and HSE06 is a screened hybrid. A shift is a core electron's binding energy, as XPS sees it, less its element's mean in the perfect cell. An initial-state shift has no hole, and is that of the depth of r²SCAN's 1s level, for the metals too. A shift with the hole comes from the cost in total energy of taking an electron from one atom's O 1s, In 3d, Ga 2p or Zn 2p shell and out of the cell, while the valence electrons relax, without spin, and the atoms and the other core electrons are held. That cost less the 1s level's depth is set against its mean over eight O, or two atoms of that metal, drawn at random from the perfect cell, and the difference is added to the initial-state shift. A defect's cell is aligned with the perfect one on the levels of the half of the atoms that lie furthest from the defect. The atoms described are any hydroxyl's O, the nearest metal to any H on metal and, where electrons are trapped, the nearby metal or pair of metals whose spheres gain most s electrons in r²SCAN. Beside an H, those must also match the metals that hold the electrons in our DFT code. If that leaves no O or no metal, the most changed one is added, which is that within 4 Å whose 1s level the defect moves most, up or down. In, Ga and Zn count as bonded to O within 2.65, 2.35 and 2.5 Å, and to H within 2.45, 2.2 and 2.25, and H to O within 1.3.", "film's_making": "The film is modelled by 7 cubic, periodic and stoichiometric cells of 156 atoms, with no surface and no hydrogen of their own. A learned potential cooled each from a melt, at 30 K/ps from 1,900 to 700 K, at no pressure. Most compositions were cooled more slowly, but those like this one then tend to crystallise. 1 more of this film's cells was dropped for beginning to crystallise. r²SCAN relaxed the cells to zero pressure, though a cube keeps a shear stress of about 1 GPa, and aged them: it put a vacancy (neutral, and +2) or a proton at each O, or a hydride beside each metal atom, relaxed, undid that and relaxed again, and kept any form that was over 0.04 eV lower with no O–O or metal–metal bond. A wider search can still find lower ones. A sputtered or ALD film isn't made so, and its structure may differ.", "known_errors": "An initial-state shift can have the wrong sign beside a defect: in our first 450 or so defects, r²SCAN's hole added 0.4 to 1.0 eV at a hydroxyl, and took 0.3 to 1.0 eV from a metal with trapped electrons, 0.2 ± 0.1 from a hydride's metal and 0.1 ± 0.2 from an O beside a vacancy. Beside a charged defect that was alone, with no free carriers, the shifts would be roughly 0.2 eV higher for each positive charge and lower for each negative one, which can be 100% of them, and that isn't added. The few drawn atoms leave the zero of the shifts with a hole unsure by about 0.04 eV, or 8% of a shift of 0.5 eV. In five defects' cells, a cutoff of 600 eV or four k-points moved r²SCAN's shifts by at most 0.01 eV, or 2% of their mean size. Between gases, such shifts were within about 5% of those of PySCF with all electrons, though each metal had only two or three gases. No larger cell was tried, and no second code has repeated a film.", "lab_check": "Against hydroxyls' measured O 1s shifts in eight crystalline hydroxides and oxyhydroxides, r²SCAN's were 14% (0.16 eV) off on average, mostly too small, which passes our bar of 25%. LAK's and HSE06's were 12% off. In amorphous InGaZnO₄, ZnGa₂O₄ and ZnAl₂O₄, seven separations of O 1s from a metal's line, less the same in that metal's own oxide, were 92% (0.23 eV) off in r²SCAN, which misses that bar, though the sources themselves scatter by 0.1 to 0.3 eV. The shifts of metal–metal bonds in GaSe and InSe had the right sign and were 33% too small, but are too few for a test. No shift at a vacancy or a hydride was checked.", "series": "XPS shifts: single H atoms in oxygen vacancies in amorphous Ga–Zn oxide (Ga:Zn = 1:2)", "cell": {"name": "cell 7, site 107", "atoms_with_no_defect": "Ga24 Zn48 O84", "side_Å": 12.62, "film's_density_g/cm³": 5.14}, "charge": "+1", "hydrogen_is": "H on metal", "metals_about_the_vacant_site_in_the_perfect_film": "GaZn3", "atoms_within_4_Å_of_the_defect_or_described_below,_by_their_numbers_in_this_cell,_xyz_in_Å": "the vacant site: 0.05 0.08 -0.28; H 155: 0.00 0.00 0.00; Ga 7: -1.49 0.37 0.57; Zn 55: 1.02 -1.62 0.29; Zn 57: 2.06 1.13 0.33; O 124: 1.49 1.04 2.15; O 149: -2.66 0.59 -0.88; O 102: 0.52 -2.55 -1.21; O 90: -2.23 -1.10 1.39; O 129: 2.76 -0.71 0.29; O 126: -1.44 2.05 1.40; Zn 36: -1.81 0.57 -2.67; O 81: -0.40 -0.64 -3.33; O 117: 0.69 -2.34 2.03; O 137: 1.87 2.73 -0.63; Ga 6: -0.67 -2.27 -2.56; Zn 41: 1.38 -0.77 3.05; Zn 42: 0.20 2.46 2.43; Zn 58: 0.47 3.21 -1.81; O 132: -0.88 2.32 -2.82; Zn 32: -3.31 -1.78 -0.32; O 135: -2.39 -2.28 -1.97; Zn 60: -1.35 -2.78 2.37", "about_this_form": ["The film doesn't go back once this defect is undone, so its changes include a lasting rearrangement."], "atoms": [{"line": "O 1s of atom 132", "is": "the most changed O within 4 Å", "neighbours_(and_how_many_O_each_metal_has)": "Zn at 1.91 Å (4 O), Zn at 1.92 Å (4 O), Zn at 1.99 Å (4 O), Zn at 2.05 Å (4 O)", "from_the_defect_Å": 3.51, "in_the_perfect_film": "Zn at 1.85 Å (4 O), Zn at 1.88 Å (4 O), Zn at 1.89 Å (4 O)", "moved_from_there_Å": 1.06, "initial-state_shift_in_r²SCAN_eV": 0.0, "of_which_the_change_from_the_perfect_film_eV": 0.87, "shift_with_the_hole_eV": {"r²SCAN": -0.01, "LAK": -0.02, "HSE06": -0.03}}, {"line": "Ga 2p of atom 7", "is": "the nearest metal to an H on metal", "neighbours": "O at 1.85, 1.87 and 1.88 Å; H at 1.64 Å; nearest metal Zn at 2.96 Å", "from_the_defect_Å": 1.64, "in_the_perfect_film": "O at 1.85, 1.86, 1.86 and 1.89 Å; nearest metal Zn at 2.82 Å", "moved_from_there_Å": 0.08, "initial-state_shift_in_r²SCAN_eV": 0.81, "of_which_the_change_from_the_perfect_film_eV": 0.47, "shift_with_the_hole_eV": {"r²SCAN": 0.58, "LAK": 0.59, "HSE06": 0.61}}], "other_atoms_within_4_Å": {"columns": "the atom (and its neighbours), its distance from the defect in Å, its initial-state shift in r²SCAN, and the change in that from the perfect film, in eV", "rows": ["Zn 55 (3 O and 1 H, was 4 O) 1.94 0.74 0.83", "Zn 57 (3 O, was 4 O) 2.35 1.21 0.93", "O 124 (Zn4) 2.82 0.04 0.19", "O 149 (Ga2Zn) 2.82 0.66 0.40", "O 102 (GaZn2) 2.82 -0.09 0.24", "O 90 (GaZn3) 2.85 0.33 -0.11", "O 129 (GaZn3) 2.86 0.83 0.24", "O 126 (GaZn3) 2.87 0.84 0.10", "Zn 36 (4 O) 3.07 0.28 0.24", "O 81 (Ga2Zn) 3.16 0.23 0.25", "O 117 (GaZn3) 3.18 0.59 0.19", "O 137 (GaZn2) 3.24 0.67 0.41", "Ga 6 (4 O) 3.35 -0.05 0.14", "Zn 41 (4 O) 3.43 0.20 0.11", "Zn 42 (4 O) 3.47 0.01 0.05", "Zn 58 (4 O) 3.51 0.41 0.50", "Zn 32 (4 O) 3.78 -0.21 -0.26", "O 135 (GaZn2) 3.78 -0.09 -0.01", "Zn 60 (4 O, was 5 O) 3.90 0.18 -0.01"]}, "initial-state_shifts_in_r²SCAN_of_the_cell's_83_O": {"mean_change_from_the_perfect_film_of_the_11_within_4_Å_eV": 0.25, "greatest_eV": {"here": 0.96, "at_the_same_sites_in_the_perfect_film": 1.23}, "number_over_+0.8_eV": {"here": 4, "at_the_same_sites_in_the_perfect_film": 1}}, "rough_addition_to_the_shifts_beside_the_defect_if_it_were_alone,_with_no_background_or_free_carriers,_as_a_point_charge_in_the_film's_calculated_static_permittivity_eV": 0.25, "mean_seconds_for_one_hole_on_16_vCPUs,_with_the_last_two_starting_from_r²SCAN's_orbitals": {"the start in PBEsol": 235, "r²SCAN": 292, "LAK": 308, "HSE06": 2640}, "run_times": ["r²SCAN ground state, with core levels and field gradients, in VASP, 2 runs (156 atoms): 470 s each on 16 vCPUs (AMD EPYC).", "single points with a core hole in r²SCAN, then LAK, then HSE06, in VASP, 2 runs (156 atoms): 2,893 to 4,061 s each on 16 vCPUs (AMD EPYC).", "LAK ground state, with core levels and field gradients, in VASP (156 atoms): 491 s on 16 vCPUs (Intel Xeon).", "HSE06 ground state, with core levels and field gradients, in VASP (156 atoms): 2,923 s on 16 vCPUs (AMD EPYC)."]}